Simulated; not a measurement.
{"formula": "La3AgO6", "space_group": "P2/m", "property": "point defect", "of": {"defect": "La on Ag's site"}, "method": {"name": "r²SCAN supercell at one k-point, searched from several starting structures in PBEsol, relaxed in VASP, given its energies by single points in our DFT code, corrected for its size, and set against HSE06's band edges", "program": "VASP 6.6.1 for the supercells' structures, with our DFT code for their energies, our DFT code for the band edges and the permittivity, and pydefect 0.10.1 for the correction", "known_error": "This sort of defect wasn't checked systematically, but donors' levels deeper than 0.1 eV were 0.4 eV from measured ones on average, and anion vacancies' 0.6 eV; formation energies were 0.5 eV off for Schottky and Frenkel pairs, nearly all in halides, and a like calculation of neutral oxygen vacancies was 0.8 eV off. All those tests but the oxygen vacancies' had VASP's energies for the supercells, and not our DFT code's. The cells weren't relaxed again in our DFT code, which would usually change the energies only slightly."}, "notes": ["Charges from +4 to −2 were calculated, in a supercell of 60 atoms whose images lie 10.5 Å apart. There, at one mean-value k-point, away from Γ, VASP relaxed 18 defect structures with PBEsol, and then, with r²SCAN, the best at each charge that the defect held. A relaxation stops, often at its first step in the second functional, once it is predicted to gain under 4 meV more in the first or 8 meV in the second, and that gain is counted. One that runs out of steps may have up to 50 meV left. The size correction (after Kumagai and Oba) uses a static permittivity of 15 to 22 by axis.", "Where La has a partly filled d or f shell, its levels are less sure, since r²SCAN misplaces such a shell.", "The remaining notes are on the crystal's structure and ground state.", "In our tests on oxides and fluorides of Cu or Ag that is beyond divalent, the gap in r²SCAN was typically 45 to 65% narrower than HSE06's, which may itself be too wide."], "caution": "Some of these results are doubtful; see the notes after them.", "structure": {"cell": {"a": 3.979, "b": 5.754, "c": 6.978, "beta": 104.16}, "sites": [["Ag", "1a", 0, 0, 0], ["La", "1c", 0, 0, 0.5], ["La", "2n", 0.3854, 0.5, 0.2258], ["O", "2l", 0.5, 0.2538, 0.5], ["O", "4o", 0.1375, 0.2487, 0.8332]], "relaxed_in": "r²SCAN", "starting_structure": "a calculated one, made by putting other elements into a structure from the Materials Project or the Crystallography Open Database and relaxing it with the learned potential PET-OMat"}, "values": {"host_band_gap_eV": 2.47, "stable_charges": [3, 2, 0], "transition_levels": [{"charges": "+3/+2", "above_valence_band_eV": null, "below_conduction_band_eV": null}, {"charges": "+2/0", "above_valence_band_eV": null, "below_conduction_band_eV": null}], "formation_energy_with_fermi_level_at_valence_band_top_eV": {"+3": null, "+2": null, "0": 1.16, "-1": 3.76}, "formation_energy_with_fermi_level_in_mid_gap_eV": 1.16, "growth_for_these_energies": {"chemical_potentials_from_elements_at_0_K_eV": {"La": -8.38, "Ag": -0.17}, "in_equilibrium_with": ["solid La₂AgO₄ (structure by analogy)", "solid La₂O₃ from the Materials Project"]}, "unpaired_electrons": {"+3": null, "+2": null, "0": 0}}, "ground_state": {"method": "r²SCAN", "program": "our DFT code", "energy_above_hull_meV_per_atom": 0, "magnetic_order": "none"}, "notes_on_the_results": {"notes": ["Aligned by the mean electrostatic potential, HSE06's valence-band top lies 0.76 eV below r²SCAN's, and its conduction-band bottom 0.32 eV above r²SCAN's, whose gap is 1.39 eV with the supercell's settings. Unless it is said below, a deep level stays put while those edges move, so its depth changes by that edge's shift.", "The formation energies and levels are from single points in our DFT code with r²SCAN, at the same k-point, on the structures that VASP relaxed: the perfect cell's and the defect's at charges of +4, +3, +2, +1, 0 and −1, and also as the trapped hole distorts it. The elements' energies are our DFT code's too, as the chemical potentials are. The structures, the spins, the orbitals that decide which states count and the relaxation that follows a capture are VASP's. So are r²SCAN's own gap and band edges above, and the energy by which the perfect crystal traps a carrier, which therefore compares only roughly with the energies here.", "No negative state was found to be stable in the gap (though the crossing (0/−1) lies only 0.14 eV inside the conduction band).", "At a charge of 0, it has 6 O at 2.27 to 2.68 Å, where Ag had 4 O at 2.00 Å, and lies 0.8 Å off the site. At a charge of +2, it has 6 O at 2.24 to 2.66 Å, where Ag had 4 O at 2.00 Å, and lies 1.1 Å off the site, and one O atom has moved 0.8 Å off its site, and two O have formed a bond of 1.52 Å. At a charge of +3, with one unpaired electron and 89% of the atoms' spin on two O, it has 6 O at 2.24 to 2.57 Å, where Ag had 4 O at 2.00 Å, and lies 1.2 Å off the site, and 2 O atoms have moved 0.6 to 0.8 Å off their sites, and two O have formed a bond of 1.51 Å.", "By these energies the crystal can't form from O₂ at 1000 K and 1 bar (−1.10 eV for O), so the growth that needs the least of that gas is taken, whether or not it is the best.", "The following capture's numbers are only for information, and aren't settled, since one of its two states is never stable. At a charge of +1 the defect can capture an electron from the conduction-band bottom, which frees 1.89 eV. The atoms then move, by 3.6 amu^½ Å in mass-weighted distance, and give 1.06 eV to phonons, so the emission peaks at 0.82 eV. Of that relaxation, 0.24 eV is the correction for the cell's size, mostly for the ions' polarisation beyond it. The motion and its forces are only those within the cell. By the forces that set off that motion, the phonons' mean energy is 43 meV, and so the Huang–Rhys factor is 25. That makes the band 0.50 eV wide at half its height in the cold, and 0.61 eV at 300 K. The two states' parabolas cross 0.16 eV up, which is the classical barrier to capture without light. Any error in HSE06's gap passes into these energies. This capture is at the level (+1/0), 0.58 eV above the valence-band top and 1.89 eV below the conduction-band bottom. That isn't among the levels above, since the state at a charge of +1 didn't come out stable. In that state the hole traps itself. It is shared by two O, which close from 2.89 to 2.43 Å and hold 43% and 38% of its orbital.", "With the Fermi level at the valence-band top, the formation energy is 0.58 eV at a charge of +1. By these runs that charge is never stable.", "With the Fermi level near enough to the valence-band top its energy is below zero, so it would form until it had pushed the Fermi level back.", "At a charge of −1, where it isn't stable, the last carriers may be the band's own, which only so small a cell holds near the defect. The level (+3/+2) lies inside r²SCAN's own valence band, and would leave the gap if it moved with that edge to HSE06's. By this method, but for the move of the valence-band top to HSE06's, the last hole at a charge of +3 and +2 is bound hardly more deeply, if at all, than one that traps itself in the perfect crystal, which gains 0.34 eV with its self-interaction avoided. So it may belong or pass to the host, and those charges may not be stable. An electron that might trap itself beside it wasn't sought. This La has no valence electron left to give once the defect's charge is 0, so at +2 the further holes are on the host's atoms. Only the nearest neighbours are listed, so longer bonds may be left out. HSE06 often makes so wide a gap too narrow, by a few tenths of an eV or, in the widest, by over 2 eV, so levels may lie further from one edge or both than is given, and one just inside the true gap may be missed. The edges' error also passes into the formation energies of charged states, and of those with a shallow or localised carrier.", "With two or more holes, this defect may have a lower structure than the search found, since the atoms around it can then bond or move in more ways than were tried. So the values that this is likeliest to change aren't given, and the others are for the structures that were found.", "The remaining notes are on the crystal's structure and ground state.", "The crystal's relaxation began in space group P-1 with 10 atoms in the primitive cell, and ended within 0.03 Å of the higher symmetry of space group P2/m."]}, "run_times": {"this_property": ["Our DFT code, r²SCAN single point (10 atoms, 60 k-points): 18 s on 4 vCPUs (Intel Xeon).", "Our DFT code, r²SCAN single point (10 atoms, 256 k-points): 6 s on 16 vCPUs (AMD EPYC).", "Our DFT code, HSE06 single point with band energies (10 atoms, 108 k-points, bands at 4 k-points): 3.4 min on 16 vCPUs (Intel Xeon).", "Our DFT code, r²SCAN single point with band energies (10 atoms, 128 k-points, bands at 4 k-points): 22 s on 4 vCPUs (Intel Xeon).", "Our DFT code, r²SCAN DFPT Γ-point phonons, permittivity and Born charges with their ground state (10 atoms, 90 k-points, further k-points of its own for the field's response): 38 s on 16 vCPUs (AMD EPYC).", "pydefect, finite-size charge corrections, 27 runs: 2 to 4 s each on 4 vCPUs, summing to 70 s.", "Our DFT code, r²SCAN single point, 8 runs (60 atoms, 1 k-point): from 18 s to 2.0 min (spin-polarised, charged cell) on 4 vCPUs (Intel Xeon), summing to 7.0 min.", "Our DFT code, r²SCAN single point with band energies (10 atoms, 128 k-points, bands at 16 k-points): 22 s on 4 vCPUs (Intel Xeon).", "Its runs, timed or not, include those on the perfect crystal, and any on an element, but not those behind its hull of competing phases."]}}